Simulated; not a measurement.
{"formula": "Sr3Mn2HfO9", "space_group": "P-3m1", "property": "phonon spectrum", "method": {"name": "harmonic phonons by finite displacements in r²SCAN+U", "program": "Our DFT code for the forces and phonopy 4.13 for the interpolation, with our own scripts for the force constants and sums", "known_error": "In our tests of r²SCAN, 11 of 136 crystals with a measured structure had an imaginary mode, and in 7 crystals whose lowest mode was at 20i to 73i cm⁻¹, VASP's lay within 9 cm⁻¹ of it."}, "notes": ["The force constants are from frozen waves at 4 distinct wavevectors, on a superlattice that is at least 11 Å across.", "The LO–TO splitting is from Born charges and ε∞ found by perturbation theory in our DFT code with PBEsol+U, on the crystal as relaxed in PBEsol+U, with a U of 3.9 eV on Mn, so the longitudinal modes and the highest frequency are less sure than the rest.", "The zone's boundary is listed only where a wave doubles the cell.", "The dispersion's lines are in the reciprocal axes of the conventional cell, and run from Γ up to the wave that doubles the primitive cell. A point with * is interpolated, which is least sure for the lowest branches, and can make a real mode imaginary. At ζ = 0 the longitudinal modes have their shift for that direction.", "A negative frequency is an imaginary one.", "The values leave out spin–orbit coupling.", "The remaining notes are on the crystal's structure and ground state.", "In our tests on oxides, the gap in r²SCAN with a U missed measured ones by 0.5 eV on average, and was about as often too wide as too narrow.", "r²SCAN+U can choose the wrong magnetic order, or give one to a crystal that really has none."], "caution": "Some of these results are doubtful; see the notes after them.", "structure": {"cell": {"a": 5.503, "c": 6.776}, "sites": [["Sr", "1a", 0, 0, 0], ["Sr", "2d", "1/3", "2/3", 0.317], ["Mn", "2d", "1/3", "2/3", 0.8386], ["Hf", "1b", 0, 0, 0.5], ["O", "3e", 0.5, 0, 0], ["O", "6i", 0.1735, 0.8265, 0.677]], "relaxed_in": "r²SCAN+U (U = 1.7 eV on Mn)", "starting_structure": "a calculated one from the Alexandria database"}, "values": {"has_imaginary_modes": true, "most_imaginary_frequency_cm-1": -54, "most_imaginary_at": "A", "highest_frequency_cm-1": 850, "optical_frequencies_at_gamma_cm-1": [107, 121, 121, 123, 124, 125, 125, 132, 132, 156, 156, 156, 158, 158, 171, 226, 226, 227, 280, 284, 284, 337, 349, 349, 364, 367, 367, 397, 397, 424, 424, 433, 466, 512, 512, 554, 605, 605, 639, 639, 775, 849], "frequencies_at_zone_boundary_cm-1": {"A": [-54, -44, -44, 81, 81, 95, 95, 120, 124, 141, 141, 152, 158, 158, 158, 183, 183, 228, 234, 243, 243, 258, 312, 312, 331, 331, 351, 358, 358, 409, 409, 421, 422, 422, 461, 464, 516, 516, 610, 610, 634, 634, 735, 799, 848], "M": [56, 97, 99, 108, 108, 115, 121, 123, 134, 136, 152, 169, 187, 191, 200, 203, 207, 238, 251, 255, 266, 285, 296, 315, 317, 330, 344, 345, 365, 372, 394, 428, 435, 451, 463, 472, 497, 510, 568, 606, 612, 638, 772, 778, 827], "L": [94, 100, 106, 108, 115, 118, 125, 138, 143, 148, 153, 164, 174, 181, 194, 201, 207, 215, 249, 264, 268, 289, 300, 306, 307, 332, 341, 346, 367, 387, 394, 396, 419, 443, 474, 482, 500, 528, 531, 603, 610, 644, 760, 770, 833]}, "dispersion_cm-1": {"(ζ, 0, 0)": {"ζ = 0": [0, 0, 0, 107, 121, 122, 123, 124, 125, 125, 132, 133, 156, 156, 158, 158, 167, 171, 226, 227, 270, 280, 284, 284, 337, 349, 364, 367, 367, 396, 397, 424, 424, 433, 438, 466, 512, 554, 555, 605, 639, 639, 744, 775, 849], "ζ = 1/4*": [67, 68, 83, 108, 113, 122, 122, 125, 130, 132, 148, 153, 158, 166, 173, 182, 205, 212, 226, 243, 257, 273, 296, 302, 323, 341, 347, 354, 379, 392, 395, 416, 426, 450, 457, 465, 511, 527, 561, 604, 625, 640, 761, 775, 837], "ζ = 1/2": [56, 97, 99, 108, 108, 115, 121, 123, 134, 136, 152, 169, 187, 191, 200, 203, 207, 238, 251, 255, 266, 285, 296, 315, 317, 330, 344, 345, 365, 372, 394, 428, 435, 451, 463, 472, 497, 510, 568, 606, 612, 638, 772, 778, 827]}, "(ζ, ζ, 0)": {"ζ = 0": [0, 0, 0, 107, 121, 122, 123, 124, 125, 125, 132, 133, 156, 156, 158, 158, 167, 171, 226, 227, 270, 280, 284, 284, 337, 349, 364, 367, 367, 396, 397, 424, 424, 433, 438, 466, 512, 554, 555, 605, 639, 639, 744, 775, 849], "ζ = 1/3*": [101, 101, 105, 105, 109, 119, 129, 129, 138, 149, 149, 156, 169, 169, 182, 242, 242, 251, 252, 252, 260, 284, 302, 302, 321, 324, 324, 364, 364, 377, 395, 420, 420, 462, 468, 468, 496, 539, 539, 613, 613, 616, 776, 776, 833], "ζ = 1/2": [56, 97, 99, 108, 108, 115, 121, 123, 134, 136, 152, 169, 187, 191, 200, 203, 207, 238, 251, 255, 266, 285, 296, 315, 317, 330, 344, 345, 365, 372, 394, 428, 435, 451, 463, 472, 497, 510, 568, 606, 612, 638, 772, 778, 827]}, "(0, 0, ζ)": {"ζ = 0": [0, 0, 0, 107, 121, 121, 123, 125, 125, 125, 132, 132, 156, 156, 158, 158, 167, 171, 226, 226, 280, 281, 284, 284, 337, 349, 349, 367, 367, 397, 397, 424, 424, 431, 439, 466, 512, 512, 605, 605, 639, 639, 718, 792, 849], "ζ = 1/4*": [50, 50, 50, 72, 72, 83, 111, 111, 122, 133, 137, 137, 153, 153, 165, 180, 180, 205, 236, 236, 258, 272, 294, 294, 343, 343, 345, 363, 363, 402, 402, 424, 424, 426, 447, 469, 514, 514, 607, 607, 636, 636, 726, 795, 848], "ζ = 1/2": [-54, -44, -44, 81, 81, 95, 95, 120, 124, 141, 141, 152, 158, 158, 158, 183, 183, 228, 234, 243, 243, 258, 312, 312, 331, 331, 351, 358, 358, 409, 409, 421, 422, 422, 461, 464, 516, 516, 610, 610, 634, 634, 735, 799, 848]}}, "density_of_states": {"bin_width_cm-1": 50, "percent_of_modes": [0, 5, 18, 12, 8, 8, 9, 9, 6, 6, 5, 2, 7, 0, 1, 4, 2], "percent_imaginary": 0.1}, "mean_frequency_cm-1": null, "zero_point_energy_meV_per_atom": null, "vibrational_entropy_J_per_K_mol_atoms": null, "isochoric_heat_capacity_J_per_K_mol_atoms": null}, "ground_state": {"method": "r²SCAN+U", "program": "our DFT code", "energy_above_hull_meV_per_atom": 15, "magnetic_order": "antiferromagnetic"}, "notes_on_the_results": {"notes": ["There are imaginary modes at 1 of the 4 wavevectors that were calculated. The lowest calculated mode is 54i cm⁻¹ at A. It has 100% of its kinetic energy on O, and moves the atoms mostly perpendicular to c. O moves furthest. So the crystal would distort at 0 K, unless zero-point motion prevents it. Heat can make such a structure stable, which harmonic phonons can't show.", "The optical frequencies at Γ are without the shift of the longitudinal modes, which takes none above the highest.", "The sums over the modes don't count as values, since they need every mode to be real. With every imaginary mode taken as a real one of the same size, the sums over the zone give a mean frequency of 328 cm⁻¹, a zero-point energy of 60.9 meV per atom, and at 298 K an entropy of 21.5 and a heat capacity of 19.8 J/(K·mol of atoms). The lowest gap in the spectrum runs from 482 to 496 cm⁻¹.", "The forces are those of its calculated antiferromagnetic order at 0 K."]}, "run_times": {"this_property": ["Our DFT code, r²SCAN+U single point (15 atoms, 144 k-points, spin-polarised): 39 s on 4 vCPUs (AMD EPYC).", "Our DFT code, r²SCAN+U single point, 56 runs (spin-polarised): from 11 s (15 atoms, 144 k-points) to 62 s (30 atoms, 72 k-points) on 16 vCPUs, summing to 37 min.", "Our DFT code, PBEsol+U single point, 2 runs (15 atoms, spin-polarised): 13 s (4×4×4 k-mesh) and 35 s (288 k-points) on 4 vCPUs (AMD EPYC).", "Our DFT code, PBEsol+U relaxation (15 atoms, 4×4×4 k-mesh, spin-polarised, 5 steps): 23 s on 4 vCPUs (AMD EPYC).", "Our DFT code, PBEsol+U single point with band energies (15 atoms, 288 k-points, bands at 38 k-points, spin-polarised): 16 s on 16 vCPUs (AMD EPYC).", "Our DFT code, PBEsol+U single point with band energies, 5 runs (15 atoms, 288 k-points, spin-polarised): from 33 s (bands at 6 k-points) to 40 s (bands at 19 k-points) on 4 vCPUs (AMD EPYC), summing to 3.1 min.", "Our DFT code, PBEsol+U DFPT permittivity and Born charges with their ground state (15 atoms, 100 k-points, further k-points of its own for the field's response, spin-polarised): 44 s on 16 vCPUs (AMD EPYC).", "phonopy, phonon spectrum and thermal properties from given force constants (15 atoms): 5 s on 4 vCPUs (AMD EPYC).", "phonopy, phonon density of states from given force constants (15 atoms): 4 s on 4 vCPUs (AMD EPYC).", "phonopy, phonon dispersion from given force constants (15 atoms): 2 s on 4 vCPUs (AMD EPYC).", "Together these used 11 vCPU-hours."]}}